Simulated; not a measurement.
{"formula": "YSc3Au2", "space_group": "Pmc2_1", "property": "electric field gradients and quadrupole couplings", "method": {"name": "r²SCAN", "program": "dft", "known_error": "These runs use's own PAW data, which differ from the ground state's."}, "notes": ["The gradients are for atoms at rest. Vzz is the tensor's principal value of largest size. A coupling is the size of eQVzz/h, for the isotope's tabulated quadrupole moment Q (Stone, IAEA, INDC(NDS)-0833, 2021). A site's number counts its element's sites in the structure's order.", "Spin–orbit coupling is left out, which can move the gradients at and beside Au. In our tests it moved some heavy elements' by next to nothing, and Bi's in Bi₂Se₃ by over half."], "caution": "Some of these results are doubtful; see the notes after them.", "values": {"sites": {"Y": {"Vzz_1e21_V_per_m2": -2.09, "asymmetry": 0.66}, "Sc1": {"Vzz_1e21_V_per_m2": 2.15, "asymmetry": 0.56, "isotope": "45Sc", "quadrupole_coupling_size_MHz": 11.4, "highest_NQR_line_MHz": 2.37}, "Sc2": {"Vzz_1e21_V_per_m2": 1.9, "asymmetry": 0.27, "isotope": "45Sc", "quadrupole_coupling_size_MHz": 10.1, "highest_NQR_line_MHz": 2.15}, "Sc3": {"Vzz_1e21_V_per_m2": -1.19, "asymmetry": 0.25, "isotope": "45Sc", "quadrupole_coupling_size_MHz": 6.35, "highest_NQR_line_MHz": 1.35}, "Au1": {"Vzz_1e21_V_per_m2": 25.1, "asymmetry": 0.72, "Vzz_axis": "at 21° to its shortest bond (to Sc)", "isotope": "197Au", "quadrupole_coupling_size_MHz": 332, "highest_NQR_line_MHz": 180}, "Au2": {"Vzz_1e21_V_per_m2": 24.3, "asymmetry": 0.46, "Vzz_axis": "along c (towards a neighbouring Sc)", "isotope": "197Au", "quadrupole_coupling_size_MHz": 321, "highest_NQR_line_MHz": 166}}}, "structure": {"cell": {"a": 4.71, "b": 8.415, "c": 6.825}, "sites": [["Y", "2a", 0, 0.0701, 0], ["Sc", "2a", 0, 0.3338, 0.3684], ["Sc", "2b", 0.5, 0.1794, 0.6642], ["Sc", "2b", 0.5, 0.4316, 0.0353], ["Au", "2a", 0, 0.3538, 0.7632], ["Au", "2b", 0.5, 0.1542, 0.267]], "relaxed_in": "r²SCAN", "starting_structure": "a calculated one from the Alexandria database"}, "ground_state": {"method": "r²SCAN", "program": "dft", "energy_above_hull_meV_per_atom": 12, "magnetic_order": "none"}, "notes_on_the_results": {"notes": ["By Löwdin's projections in the DFT code, Au1's d orbitals hold 9.50 electrons, and dxy + dx²−y² − (dxz + dyz)/2 − dz² is −0.01, with z along the axis of Vzz; Au2's d orbitals hold 9.50 electrons, and dxy + dx²−y² − (dxz + dyz)/2 − dz² is −0.01, with z along the axis of Vzz. These counts move charge from anions to cations, so they compare only between sites with like neighbours, and to about 0.03 electron. A positive imbalance makes Vzz more positive, but uneven p orbitals, which aren't counted, often outweigh it.", "The gradient at Au1 and Au2 is less sure than the known error says. Those of linear gold(I) were 11 to 38% too small, and those of square-planar gold(III) up to 1.9 mm/s off, most of all where the measured one is near zero.", "At Y, Sc1, Sc2 and Sc3, a coarser mesh of k-points may change the gradient by up to a quarter, or by 0.04 × 10²¹ V/m² where it is small."]}, "run_times": {"this_property": ["r²SCAN single point with electric field gradients (12 atoms, 700 k-points): 4.5 min on 4 vCPUs (Intel Xeon).", "r²SCAN single point with electric field gradients on a coarser k-mesh as a check (12 atoms, 324 k-points): 40 s on 4 vCPUs (Intel Xeon).", "r²SCAN single point (12 atoms, 324 k-points): 22 s on 16 vCPUs (AMD EPYC).", "Together these used 26 vCPU-minutes."]}}